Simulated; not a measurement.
{"formula": "EuIn2As2", "space_group": "P6_3/mmc", "property": "relaxed structure and ground state", "method": {"name": "r²SCAN+rVV10", "program": "dft", "in_general": "The crystal is relaxed with density functional theory in a plane-wave PAW code, using r²SCAN+rVV10, with spin. That is r²SCAN, a meta-GGA functional, with the nonlocal rVV10 term for dispersion forces. DFT starts from a learned potential's guess (PET-MAD or PET-OMat) where that lies near the starting structure, and from the starting structure too where the guess goes far. A few collinear magnetic orders are tried wherever a moment survives, and the relaxation keeps the starting symmetry unless such an order lowers it. All this is at 0 K, for perfectly ordered crystals, without zero-point energy, spin–orbit coupling or a Hubbard U.", "caveats": ["r²SCAN can make the volume of a compound of divalent Eu 5% too small. It also binds trivalent Eu too weakly, by about 0.6 eV for each Eu atom beyond its usual error, in our test against measurement."]}, "notes": ["r²SCAN can make the volume of a compound of divalent Eu 5% too small. It also binds trivalent Eu too weakly, by about 0.6 eV for each Eu atom beyond its usual error, in our test against measurement."], "caution": "Some of these results are doubtful; see the notes after them.", "structure": {"cell": {"a": 4.216, "c": 17.769}, "sites": [["Eu", "2a", 0, 0, 0], ["In", "4f", "1/3", "2/3", 0.1718], ["As", "4f", "1/3", "2/3", 0.6053]], "relaxed_in": "r²SCAN+rVV10", "starting_structure": "a measured one from the Crystallography Open Database", "before_relaxation": {"space_group": "P6_3/mmc", "cell": {"a": 4.207, "c": 17.889}, "sites": [["Eu", "2a", 0, 0, 0], ["In", "4f", "1/3", "2/3", 0.1727], ["As", "4f", "1/3", "2/3", 0.6075]]}}, "values": {"volume_Å3_per_atom": 27.35, "density_g_per_cm3": 6.45, "formation_energy_eV_per_atom": -0.795, "cohesive_energy_eV_per_atom": 3.56, "band_gap_eV": 0.0, "magnetic_order": "ferromagnetic", "net_spin_moment_μB_per_formula_unit": 7.0, "largest_atomic_spin_moment_μB": 6.85}, "measured": ["Measured at 90 K: a = 4.207 Å and c = 17.889 Å (Goforth et al., Inorganic Chemistry, 2008; COD 4306483). The relaxed volume is 0.2% smaller. In the measured cell, the relaxed fractional coordinates put every atom within 0.04 Å of its measured place."], "notes_on_the_results": {"notes": ["Relaxed EuIn₂As₂: space group P6_3/mmc, 10 atoms in the primitive cell, 27.35 Å³ per atom, 6.45 g/cm³", "Neighbours: Eu has 6 As at 3.07 Å [EuAs₆ octahedron, angles 87 to 93°]. In has 3 As at 2.71 Å and 1 In at 2.78 Å [InAs₃, with angles of 102°]. As has 3 In at 2.71 Å and 3 Eu at 3.07 Å. The shortest Eu–In distance is 3.90 Å.", "Formation energy: −0.795 eV per atom, from distorted bcc Eu (space group Cmme, antiferromagnetic in r²SCAN+rVV10), fcc In (space group Fm-3m) and grey As (space group R-3m).", "Magnetism: undecided, since the lowest states are too close to rank with confidence. One has opposed spins and no net moment, and the results here are for another, which is ferromagnetic, with a net moment of 7.00 μB per formula unit (μ₀M = 0.596 T). The moments within atomic spheres, whose radii are about 0.4 of each atom's shortest bond and so grow with it, are Eu 6.85 μB.", "This is the lowest state found from eight collinear starts. On the structure relaxed from parallel spins, rougher runs with fewer k-points give the states these energies in meV per Eu, by the share of Eu–Eu pairs that are opposed: parallel, 0; none at 4.22 Å and half at 8.88 Å, +0.8; none at 4.22 Å and all at 8.88 Å, +0.9; 2/3 at 4.22 Å and all at 8.88 Å, +10.8. With the full k-points, and relaxed only where that promised a gain, the best other state of short period lies 0.8 meV per Eu higher. An order that turns over less often, as with two layers up and two down, or unevenly, as with one spin in four, lies closer to parallel spins, at +0.6 meV per Eu with the full k-points, but isn't counted as the best other state. The list leaves out further states, from +10.9 up.", "Band gap (r²SCAN+rVV10): none, as the valence and conduction bands overlap, by at least 0.34 eV. The density of states at the Fermi level, averaged over about 0.1 eV, is 0.02 per eV per atom. Its spin polarisation is 85%, in favour of the majority spin. It isn't a half-metal: the minority spin has a gap of 0.26 eV, but the Fermi level lies 0.26 eV above it. But r²SCAN puts europium's filled 4f states too high, which often closes a gap, and makes what is said of the two spins unreliable. The electrons here nearly fill whole bands, so the real crystal may well be a semiconductor."], "on_the_method": {"caveats": ["The density of states at the Fermi level, averaged over about 0.1 eV, is 0.02 per eV per atom. Its spin polarisation is 85%, in favour of the majority spin. It isn't a half-metal: the minority spin has a gap of 0.26 eV, but the Fermi level lies 0.26 eV above it. But r²SCAN puts europium's filled 4f states too high, which often closes a gap, and makes what is said of the two spins unreliable."]}}, "run_times": {"this_calculation": ["r²SCAN+rVV10 single point, 3 runs (10 atoms, spin-polarised): from 15 s (54 k-points) to 70 s (200 k-points, light settings) on 4 vCPUs, summing to 2.4 min.", "r²SCAN+rVV10 single point, 12 runs (spin-polarised): from 7 s (10 atoms, 288 k-points, light settings) to 60 s (20 atoms, 100 k-points, light settings) on 16 vCPUs, summing to 4.8 min.", "r²SCAN+rVV10 relaxation (10 atoms, 243 k-points, spin-polarised, 7 steps): 20 s on 16 vCPUs (AMD EPYC).", "r²SCAN+rVV10 single point with band energies, 4 runs (10 atoms, 576 k-points, spin-polarised): from 20 s (bands at 20 k-points) to 2.1 min (bands at 245 k-points) on 16 vCPUs, summing to 3.1 min.", "Together these used 2.4 vCPU-hours."]}}